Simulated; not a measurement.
{"formula": "Si", "crystal": "Si", "space_group": "Fd-3m", "property": "how much a point defect lowers the lattice thermal conductivity", "of": {"defect": "Zr on Si's site", "site": "8a (0.125, 0.125, 0.125)", "charge": 2, "unpaired_electrons": 0, "masses_amu": {"Zr": 91.2, "Si": 28.1}, "1e20_per_cm3_as_percent_of_the_atoms": 0.2}, "method": {"programs": "VASP 6.6.1, with our own scripts for the relaxations and force constants", "steps": ["The defect's spin and starting structure were taken from a separate search of ours in VASP, among several structures.", "The aim was to relax it in r²SCAN in supercells of 64 and 216 sites, and in HSE06 and PBEsol in 64, in a uniform background charge, and to take its force constants from moving the nearby atoms by ±0.02 Å, for its scattering of phonons. The runs have a cutoff of 420 eV and one k-point, away from Γ, but for r²SCAN's relaxation in the small supercell, which has 4 symmetric ones."], "sites_in_the_supercells": {"small": 64, "large": 216}}, "no_result": "Its force constants in r²SCAN, in the small supercell, leave one distortion unstable, but relaxing along that gained under 1 meV. So either its well is too flat for these force constants to resolve, or the single k-point has softened it, and no harmonic scattering rates can be given.", "structure": {"host": {"cell_in_Å": {"r²SCAN": {"a": 5.44}, "HSE06": {"a": 5.432}, "PBEsol": {"a": 5.436}}, "sites_in_r²SCAN": [["Si", "8a", 0.125, 0.125, 0.125]], "origin_choice": 2, "starting_structure": "a measured one from the Crystallography Open Database"}}, "notes": ["VASP prints its BRMIX warning once in a charged cell's first, rough run, since that starts from neutral atoms' density. That one is harmless."], "run_times": ["r²SCAN relaxation in VASP, 2 runs (64 atoms): 378 to 549 s each on 32 vCPUs (AMD EPYC).", "r²SCAN relaxation in VASP, 2 runs (64 atoms): 38 to 42 s each on 16 vCPUs (AMD EPYC, Intel Xeon).", "r²SCAN force constants in VASP, 2 runs (64 atoms): 1,044 to 1,645 s each on 16 vCPUs (Intel Xeon).", "the change in the force constants, and the supercell's stability, 2 runs: 2 s each on 4 vCPUs (AMD EPYC, Intel Xeon)."]}